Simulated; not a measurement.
{"formula": "K4CaPu3O8", "space_group": "R-3m", "property": "magnetic ordering temperature, exchange couplings and magnons", "method": {"name": "r²SCAN linear response, with a classical Monte Carlo", "program": "The DFT code and UppASD 6.0.2", "known_error": "Our tests had too few crystals with such spins to give its error, but a weak ferromagnet's temperature can be over ten times too high."}, "notes": ["These values belong to the calculated collinear order, which may well not be the real one, and another order would have others.", "The spins are turned slightly, with all the electrons free to relax, and the energy is mapped on E = −Σ J e·e over pairs of unit vectors, so a positive J favours parallel spins.", "The response is on a k-mesh of 343 points, with 172 empty bands and a smearing of 0.1 eV.", "The response leaves out the U with which the crystal was relaxed.", "The Curie–Weiss temperature is much rougher than an ordering temperature, and can have the wrong sign where couplings compete.", "The remaining notes are on the crystal's structure and ground state.", "r²SCAN+U can choose the wrong magnetic order, or give one to a crystal that really has none."], "caution": "Some of these results are doubtful; see the notes after them.", "values": {"curie_temperature_K": null}, "structure": {"cell": {"a": 7.113, "c": 18.55}, "sites": [["K", "3a", 0, 0, 0], ["K", "9e", 0.5, 0, 0], ["Ca", "3b", 0, 0, 0.5], ["Pu", "9d", 0.5, 0, 0.5], ["O", "6c", 0, 0, 0.2301], ["O", "18h", 0.1608, 0.8392, 0.1036]], "relaxed_in": "r²SCAN+U (U = 1 eV on Pu)", "starting_structure": "a calculated one from the Alexandria database"}, "ground_state": {"method": "r²SCAN+U", "program": "dft", "energy_above_hull_meV_per_atom": 1, "magnetic_order": "ferromagnetic", "kind_of_order_is_decided_in_this_method": false}, "notes_on_the_results": {"notes": ["Because of the f moments of Pu, none of the figures below is given as a value.", "An oxide or a halide without a gap is often a false metal, whose couplings can be far from the real crystal's.", "In this calculation it is a metal. Its spins are Pu 4.66 μB, with what they induce around them. Spin–orbit coupling is left out, and the functional describes the f moments of Pu badly, so what follows may be far from the truth.", "The chief couplings in meV, each with the first atom's number of such neighbours: Pu–Pu +9.3 (2.67 at 3.56 Å), +3.4 (1.33 at 3.56 Å), +0.8 (1.33 at 6.16 Å), +0.3 (2.67 at 6.16 Å), 0.0 to +1.2 (6 at 7.11 Å), +0.01 (6 at 7.42 Å).", "All of one atom's couplings add up to: Pu +35.1 meV. The model fades them out between 7 and 14 Å, and each sum is of the faded ones, though the chief couplings are given whole. Pairs that the crystal's symmetry relates have different couplings in this order, which no Heisenberg model on a rigid lattice would give. The couplings are therefore averaged for all but the magnons, and then add up to: Pu +35.1 meV.", "In the model this order is stable against every small turn, so no spiral, canting or other order lies lower.", "In a classical Monte Carlo (UppASD) it orders at 64 K, against 136 K in mean field. In one direction its order has next to no stiffness, since its layers or chains are hardly coupled or since couplings cancel, and a lone layer or chain of such spins never quite orders. So the Monte Carlo's figure is only an estimate: the temperature at which the order spreads across the finite sample that was simulated, or across one of its layers. Whether and where the real crystal orders would depend on its anisotropy and on quantum fluctuations, which are left out. The Curie–Weiss temperature is +136 K.", "Magnons, by UppASD's linear spin-wave theory without anisotropy: their band is 25 meV wide, and the stiffness D of ħω = Dq² is 16 meV Å², the geometric mean of three principal values that run from 0.90 to 88. That is an exchange stiffness A of 0.33 pJ/m. The higher magnons would be broadened by the electrons' spin flips.", "The remaining notes are on the crystal's structure and ground state.", "The ground state's moments on plutonium are the spins alone, without the orbital moments that spin–orbit coupling brings. The real moments on plutonium, and their order, may be quite different, or they may vanish.", "The magnetic order is undecided, since the lowest states are too close to rank with confidence.", "An order of the f orbitals strains the crystal by up to 0.2%, which is averaged out in the structure that is given.", "The ground state's Fermi level lies about 0.3 eV above a gap of about 0.4 eV, with 2 electrons between them for every 16 atoms, and about 0.4 eV below a gap of about 0.6 eV, with 1 hole between them for every 16 atoms.", "The crystal comes out as a metal with its U, which suits insulators: a U favours moments, and an order of charges or orbitals that would open a gap can be missed.", "Spin–orbit coupling takes the ground state's density of states at the Fermi level from 0.26 to 0.36 per eV per atom."]}, "run_times": {"this_property": ["r²SCAN single point (16 atoms, 60 k-points, spin-polarised, light settings): 65 s on 4 vCPUs (Intel Xeon).", "r²SCAN single point with exchange couplings (16 atoms, 7×7×7 k-mesh, spin-polarised): 91 min on 16 vCPUs (Intel Xeon).", "UppASD, classical Heisenberg Monte Carlo temperature scan with the model's ground state and spin waves (3 spins and 195 couplings per cell, supercells of some thousands of spins): 36 s on 16 vCPUs (AMD EPYC).", "Together these used 24 vCPU-hours."]}}